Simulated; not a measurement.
{"formula": "YPt4Ga2", "space_group": "P4_2/mnm", "property": "electric field gradients and quadrupole couplings", "method": {"name": "r²SCAN", "program": "dft", "known_error": "These runs use's own PAW data, which differ from the ground state's."}, "notes": ["The gradients are for atoms at rest. Vzz is the tensor's principal value of largest size. A coupling is the size of eQVzz/h, for the isotope's tabulated quadrupole moment Q (Stone, IAEA, INDC(NDS)-0833, 2021).", "Spin–orbit coupling is left out, which can move the gradients at and beside Pt. In our tests it moved some heavy elements' by next to nothing, and Bi's in Bi₂Se₃ by over half.", "We haven't compared a gradient at Pt with measurement, so the known error doesn't cover it."], "caution": "Some of these results are doubtful; see the notes after them.", "values": {"sites": {"Y": {"Vzz_1e21_V_per_m2": 4.37, "asymmetry": 0.28}, "Pt": {"Vzz_1e21_V_per_m2": -8.83, "asymmetry": 0.16, "Vzz_axis": "at right angles to c (towards a neighbouring Pt)"}, "Ga": {"Vzz_1e21_V_per_m2": 6.21, "asymmetry": 0.53, "isotope": "69Ga", "quadrupole_coupling_size_MHz": 25.7, "highest_NQR_line_MHz": 13.4}}}, "structure": {"cell": {"a": 7.805, "c": 3.932}, "sites": [["Y", "2a", 0, 0, 0], ["Pt", "8i", 0.1731, 0.5763, 0], ["Ga", "4f", 0.2751, 0.2751, 0]], "relaxed_in": "r²SCAN", "starting_structure": "a calculated one from the Alexandria database"}, "ground_state": {"method": "r²SCAN", "program": "dft", "energy_above_hull_meV_per_atom": 58, "magnetic_order": "none"}, "notes_on_the_results": {"notes": ["By Löwdin's projections in the DFT code, Pt's d orbitals hold 9.02 electrons, and dxy + dx²−y² − (dxz + dyz)/2 − dz² is +0.05, with z along the axis of Vzz. These counts move charge from anions to cations, so they compare only between sites with like neighbours, and to about 0.03 electron. A positive imbalance makes Vzz more positive, but uneven p orbitals, which aren't counted, often outweigh it.", "The gradient at Pt is what is left of large parts that cancel.", "At Y and Ga, a coarser mesh of k-points may change the gradient by up to a quarter, or by 0.04 × 10²¹ V/m² where it is small."]}, "run_times": {"this_property": ["r²SCAN single point with electric field gradients (14 atoms, 784 k-points): 1.9 min on 4 vCPUs (Intel Xeon).", "r²SCAN single point with electric field gradients on a coarser k-mesh as a check (14 atoms, 400 k-points): 39 s on 4 vCPUs (Intel Xeon).", "r²SCAN single point (14 atoms, 400 k-points): 70 s on 4 vCPUs (Intel Xeon).", "Together these used 15 vCPU-minutes."]}}